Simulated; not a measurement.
{"formula": "HfTa2P", "space_group": "Cmcm", "property": "optical response and colour of a metal", "method": {"name": "r²SCAN", "program": "dft", "known_error": "In our tests on 21 metals, its reflectance near 633 nm missed the measured one by 4 percentage points in the median, but by 19 to 28 in copper, TiN and AuAl₂, and in an earlier test by 38 in VN."}, "notes": ["The spectrum is that of independent particles, without local fields or spin–orbit coupling. The free electrons' damping isn't calculated, but taken as 0.1 eV. The transitions between bands are smeared by 0.1 eV, and their lifetimes, which would smooth peaks and dips, are left out.", "A reflectance is a flat surface's at normal incidence, and the colour is that of its mirror reflection in daylight. They and ε are means over polarisations. The film is free-standing and has that mean ε, and the sunlight is AM1.5G. The sphere is far smaller than the wavelength, and a value for a range is a mean over photon energy.", "The lowest plasmon is taken as the first energy at which ε₁ rises through zero with an ε₂ under 2, or under 5 if that zero is sharp. The strongest peak of energy loss can lie far higher. Over 8 eV ε₁ often grazes zero, so the plasmon can be many eV wide, and another zero could have counted. Its energy hasn't been tested against measurement."], "structure": {"cell": {"a": 3.503, "b": 9.871, "c": 7.952}, "sites": [["Hf", "4c", 0, 0.0432, 0.25], ["Ta", "8f", 0, 0.3527, 0.0534], ["P", "4c", 0, 0.7553, 0.25]], "relaxed_in": "r²SCAN", "starting_structure": "a calculated one from the Alexandria database"}, "values": {"unscreened_plasma_energy_of_free_electrons_eV": 3.93, "least_unscreened_plasma_energy_over_polarisations_eV": 3.7, "polarisation_of_plasmon_and_onset": "along c", "lowest_plasmon_eV": 20.59, "interband_onset_eV": null, "reflectance_percent": {"450 nm": 49, "550 nm": 49, "633 nm": 53, "650 nm": 53}, "permittivity_at_633_nm": {"ε1": 3.8, "ε2": 22}, "interband_ε2": {"0.5 eV": 33, "0.75 eV": 34, "1 eV": 31, "1.25 eV": 29, "1.5 eV": 27, "2 eV": 22, "3 eV": 16, "5 eV": 11}, "colour_CIELAB": {"L*": 76, "a*": 2, "b*": 2, "C*": 3}, "sunlight_absorbed_by_an_opaque_piece_percent": 46, "daylight_through_a_10_nm_film_percent": 23, "width_of_hyperbolic_range_eV": 0.0, "absorption_of_a_small_sphere_in_water_um2_per_um3": {"400 to 700 nm": 12, "700 to 1350 nm": 4.5}, "mean_interband_ε2_from_800_to_2500_nm": 31}, "ground_state": {"method": "r²SCAN", "program": "dft", "energy_above_hull_meV_per_atom": 3, "magnetic_order": "none"}, "notes_on_the_results": {"notes": ["The free electrons' plasma energy is 3.93 eV (3.9 along a, 3.7 along b and 4.1 along c). The plasmon is given for light polarised along c, where the crystal conducts best. That polarisation's ε₁ first rises through zero at 0.66 eV, but with an ε₂ of 34 that is too damped to count as a plasmon. The lowest zero that is sharp, or has little loss, is the plasmon at 20.59 eV.", "Up to 8 eV, the mean ε₂ of the transitions between bands has a local peak of 34 at 0.7 eV. For light polarised along c, the ε₂ of the transitions between bands is already over 1 at 0.3 eV, the lowest energy that is looked at, so no onset is given. A clear window, in which it stays under 1 just above the plasmon, is looked for only where the plasmon lies under 5 eV.", "The absorption of a small sphere of it in water has no strong, clear peak between 0.5 and 5 eV, but rises to 42 μm² per μm³ by 5 eV. The sphere's plasmon needs ε₁ near −3.5 and a small ε₂.", "From 4.77 eV to 6.10 eV, ε₁ is negative for one polarisation and positive for another, and that is the widest of several such stretches. But to count as hyperbolic it has to be larger in size than ε₂ in both, and no such range is 0.05 eV wide. Within that stretch it comes nearest at 5.34 eV, where ε is −1.6 + 10i along a, 1.5 + 10i along b and 1.7 + 11i along c."]}, "run_times": {"this_property": ["r²SCAN single point with independent-particle optics (8 atoms, 432 k-points, 72 empty bands, k·p interpolation between the k-points): 18 min on 4 vCPUs (AMD EPYC)."]}}